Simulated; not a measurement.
{"formula": "Cs2PbZr3O8", "space_group": "R3m", "property": "electric field gradients and quadrupole couplings", "method": {"name": "r²SCAN", "program": "dft", "known_error": "In our tests on 74 crystals, 83 quadrupole couplings of various elements lay typically 10% from the measured ones, and within 25% four times in five, though small ones can be far off."}, "notes": ["The gradients are for atoms at rest. Vzz is the tensor's principal value of largest size. A coupling is the size of eQVzz/h, for the isotope's tabulated quadrupole moment Q (Stone, IAEA, INDC(NDS)-0833, 2021). A site's number counts its element's sites in the structure's order.", "Spin–orbit coupling is left out, which can move the gradients at and beside Pb. In our tests it moved some heavy elements' by next to nothing, and Bi's in Bi₂Se₃ by over half.", "We haven't compared a gradient at Pb with measurement, so the known error doesn't cover it.", "The remaining notes are on the crystal's structure and ground state.", "The gap in r²SCAN is typically 20 to 30% too narrow, by our tests.", "With spin–orbit coupling a gap in r²SCAN is usually too narrow, so it needn't be nearer the real one than the gap without."], "caution": "Some of these results are doubtful; see the notes after them.", "structure": {"cell": {"a": 6.518, "c": 21.734}, "sites": [["Cs", "3a", 0, 0, 0], ["Cs", "3a", 0, 0, 0.3652], ["Pb", "3a", 0, 0, 0.5961], ["Zr", "9b", 0.1697, 0.8303, 0.8312], ["O", "3a", 0, 0, 0.2174], ["O", "3a", 0, 0, 0.7872], ["O", "9b", 0.1468, 0.8532, 0.1177], ["O", "9b", 0.176, 0.824, 0.5508]], "relaxed_in": "r²SCAN", "starting_structure": "a calculated one from the Alexandria database"}, "values": {"sites": {"Cs1": {"Vzz_1e21_V_per_m2": -26.1, "asymmetry": 0.0, "isotope": "133Cs", "quadrupole_coupling_size_MHz": 2.16, "highest_NQR_line_MHz": 0.463}, "Cs2": {"Vzz_1e21_V_per_m2": -16.9, "asymmetry": 0.0, "isotope": "133Cs", "quadrupole_coupling_size_MHz": 1.4, "highest_NQR_line_MHz": 0.301}, "Pb": {"Vzz_1e21_V_per_m2": -20.0, "asymmetry": 0.0}, "Zr": {"Vzz_1e21_V_per_m2": 11.4, "asymmetry": 0.39, "isotope": "91Zr", "quadrupole_coupling_size_MHz": 48.4, "highest_NQR_line_MHz": 14.1}, "O1": {"Vzz_1e21_V_per_m2": -1.75, "asymmetry": 0.0, "Vzz_axis": "along c", "isotope": "17O", "quadrupole_coupling_size_MHz": 1.08, "highest_NQR_line_MHz": 0.325}, "O2": {"Vzz_1e21_V_per_m2": -0.184, "asymmetry": 0.0, "Vzz_axis": "along c", "isotope": "17O", "quadrupole_coupling_size_MHz": 0.114, "highest_NQR_line_MHz": 0.034}, "O3": {"Vzz_1e21_V_per_m2": -1.72, "asymmetry": 0.84, "Vzz_axis": "at 74° to its shortest bond (to Zr)", "isotope": "17O", "quadrupole_coupling_size_MHz": 1.07, "highest_NQR_line_MHz": 0.29}, "O4": {"Vzz_1e21_V_per_m2": 4.29, "asymmetry": 0.54, "Vzz_axis": "towards a neighbouring Pb", "isotope": "17O", "quadrupole_coupling_size_MHz": 2.65, "highest_NQR_line_MHz": 0.757}}}, "ground_state": {"method": "r²SCAN", "program": "dft", "energy_above_hull_meV_per_atom": 50, "magnetic_order": "none"}, "notes_on_the_results": {"notes": ["By Löwdin's projections, O1's p orbital along the axis of Vzz holds 1.69 electrons, and the two across it 1.66 each on average; O3's p orbital along the axis of Vzz holds 1.68 electrons, and the two across it 1.63 each on average; O4's p orbital along the axis of Vzz holds 1.58 electrons, and the two across it 1.72 each on average. These counts move charge from anions to cations, so they compare only between sites with like neighbours, and to about 0.03 electron. In our tests an imbalance of under 0.2 electron followed the gradient poorly.", "Where the asymmetry is near 1, Vzz's sign and axis say little."]}, "run_times": {"this_property": ["r²SCAN single point with electric field gradients (14 atoms, 196 k-points): 30 s on 4 vCPUs (Intel Xeon).", "r²SCAN single point (14 atoms, 196 k-points): 44 s on 4 vCPUs (Intel Xeon).", "Together these used 4.9 vCPU-minutes."]}}